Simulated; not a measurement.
{"formula": "Sr2RhAu", "space_group": "P2_1/m", "property": "Mössbauer parameters", "of": {"nucleus": "197Au"}, "method": {"name": "r²SCAN", "program": "dft", "known_error": "Those of linear gold(I) were 11 to 38% too small, and those of square-planar gold(III) up to 1.9 mm/s off, most of all where the measured one is near zero."}, "notes": ["Spin–orbit coupling is left out, which can move the gradients at and beside Au. In our tests it moved some heavy elements' by next to nothing, and Bi's in Bi₂Se₃ by over half.", "The line was fitted to shifts from −1.47 to +2.45 mm/s, so one outside that range may be further off."], "values": {"sites": {"Au": {"isomer_shift_mm_per_s": null, "quadrupole_splitting_mm_per_s": 2.61, "Vzz_1e21_V_per_m2": 22.5, "asymmetry": 0.77, "Vzz_axis": "at 90° to its shortest bond (to Rh)"}}}, "structure": {"cell": {"a": 6.059, "b": 4.482, "c": 8.589, "beta": 109.96}, "sites": [["Sr", "2e", 0.201, 0.25, 0.4245], ["Sr", "2e", 0.7202, 0.25, 0.9346], ["Rh", "2e", 0.1539, 0.25, 0.7812], ["Au", "2e", 0.6401, 0.25, 0.2855]], "relaxed_in": "r²SCAN", "starting_structure": "a calculated one from the Alexandria database"}, "ground_state": {"method": "r²SCAN", "program": "dft", "energy_above_hull_meV_per_atom": 36, "magnetic_order": "none"}, "notes_on_the_results": {"notes": ["The parameters are for atoms at rest. Velocities are for the γ ray of 77.3 keV. The splitting has the sign of eQVzz, for the ground level's tabulated quadrupole moment Q of +547 mb (Stone, IAEA, INDC(NDS)-0833, 2021).", "At Au the isomer shift comes out as +6.65 mm/s.", "By Löwdin's projections in the DFT code, Au's d orbitals hold 9.67 electrons, and dxy + dx²−y² − (dxz + dyz)/2 − dz² is −0.02, with z along the axis of Vzz. These counts move charge from anions to cations, so they compare only between sites with like neighbours, and to about 0.03 electron. A positive imbalance makes Vzz more positive, but uneven p orbitals, which aren't counted, often outweigh it.", "The isomer shift is against a source in Pt, from the density at the nucleus by a straight line that is fitted to the measured shifts of 12 sites. It misses those by nearly a fifth of their range, so the shift isn't given as a value."]}, "run_times": {"this_property": ["r²SCAN single point with electric field gradients (8 atoms, 1,728 k-points): 42 s on 16 vCPUs (Intel Xeon).", "r²SCAN single point with electric field gradients on a coarser k-mesh as a check (8 atoms, 880 k-points): 2.5 min on 4 vCPUs (Intel Xeon).", "r²SCAN single point (8 atoms, 384 k-points): 11 s on 16 vCPUs (AMD EPYC).", "Together these used 24 vCPU-minutes."]}}